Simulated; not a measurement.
{"formula": "BaCu2F6", "space_group": "C2/m", "property": "magnetic ordering temperature, exchange couplings and magnons", "method": {"name": "r²SCAN+U (U = 3 eV on Cu) fit to collinear orders' energies, with a classical Monte Carlo", "program": "The DFT code and UppASD 6.0.2", "known_error": "Our tests had too few crystals with such spins to give its error."}, "notes": ["The couplings are from the energies of collinear orders, with the relaxed crystal held. 20 runs were made, in cells of up to 36 atoms. The k-meshes have 16 to 36 points.", "The Curie–Weiss temperature is much rougher than an ordering temperature, and can have the wrong sign where couplings compete.", "With the same couplings, quantum spins S would have mean-field and Curie–Weiss temperatures (S + 1)/S times as large as these classical ones.", "With a U the couplings and magnons may still be too strong. Classical spins order too low, which can hide that in the temperature.", "The remaining notes are on the crystal's structure and ground state.", "In our tests on five chlorides and bromides, the gap in r²SCAN with a U was up to 1.5 eV too narrow. We have tested no fluoride, whose gap may be several eV too narrow.", "r²SCAN+U can choose the wrong magnetic order, or give one to a crystal that really has none.", "With a U, an order of the d orbitals can distort a crystal far more than it really does."], "caution": "Some of these results are doubtful; see the notes after them.", "values": {"neel_temperature_K": null}, "structure": {"cell": {"a": 5.65, "b": 8.931, "c": 5.573, "beta": 93.96}, "sites": [["Ba", "2a", 0, 0, 0], ["Cu", "4h", 0, 0.3329, 0.5], ["F", "4i", 0.3821, 0, 0.3002], ["F", "8j", 0.1662, 0.1924, 0.7056]], "relaxed_in": "r²SCAN+U (U = 3 eV on Cu)", "starting_structure": "a calculated one from the Alexandria database"}, "ground_state": {"method": "r²SCAN+U", "program": "dft", "energy_above_hull_meV_per_atom": 38, "magnetic_order": "antiferromagnetic"}, "notes_on_the_results": {"notes": ["Without a U, this fit gave KCuF₃ five times its measured temperature, so with spins on Cu none of the figures below is given as a value.", "They are fitted to E = −Σ J e·e over pairs of unit vectors, so a positive J favours parallel spins. There are 7 couplings, out to 6.2 Å, which take in those of longer bonds. Of the couplings, 5 are too small to tell from none, and taken as none. The fit misses the energies by 0.02 meV per spin, where those energies span 3.1 meV per spin. The spins are Cu 1.0 μB, by the orders' net moments.", "The chief couplings in meV, each with the first atom's number of such neighbours and how their spins lie: Cu–Cu −2.69 (1 at 2.98 Å, opposed), +0.17 (2 at 3.19 Å, parallel).", "All of one atom's couplings add up to: Cu +3.04 meV. In such a sum each counts as positive where it favours this order. In the model, parallel spins lie 2.7 meV per spin above this order, with the structure held.", "In the model this order is stable against every small turn, so no spiral, canting or other order lies lower.", "In a classical Monte Carlo (UppASD) it orders at 1.1 K, against 12 K in mean field. In one direction its order has next to no stiffness, since its layers or chains are hardly coupled or since couplings cancel, and a lone layer or chain of such spins never quite orders. So the Monte Carlo's figure is only an estimate: the temperature at which the order spreads across the finite sample that was simulated, or across one of its layers. Whether and where the real crystal orders would depend on its anisotropy and on quantum fluctuations, which are left out. The Curie–Weiss temperature is −9.1 K for these classical spins.", "Magnons, by UppASD's linear spin-wave theory without anisotropy: their band is 4.1 meV wide, and long waves travel at 1.2 km/s in the fastest direction. The long waves' speed in the slowest direction couldn't be settled.", "The remaining notes are on the crystal's structure and ground state.", "The crystal's relaxation began in space group P-31m with 9 atoms in the primitive cell, and didn't keep that symmetry."]}, "run_times": {"this_property": ["r²SCAN+U single point, 4 runs (18 atoms, 36 k-points, spin-polarised): 12 to 22 s each on 4 vCPUs (AMD EPYC), summing to 71 s.", "r²SCAN+U single point, 16 runs (36 atoms, spin-polarised): from 16 s (3×3×3 k-mesh) to 28 s (16 k-points) on 16 vCPUs (AMD EPYC), summing to 5.4 min.", "UppASD, classical Heisenberg Monte Carlo temperature scan with the model's ground state and spin waves (4 spins and 6 couplings per cell, supercells of some thousands of spins): 77 s on 16 vCPUs (AMD EPYC).", "Together these used 1.9 vCPU-hours."]}}